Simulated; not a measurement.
{"formula": "BiB3O6", "space_group": "C2", "property": "the elastic constants, and the bulk, shear and Young's moduli", "method": {"name": "small strains, starting from the crystal as relaxed in r²SCAN+D3", "program": "our DFT code", "run_in": "r²SCAN+D3", "as_run": ["Our DFT code strained the relaxed crystal, in r²SCAN+D3."], "by_quantity": ["bulk modulus: r²SCAN+D3, Hill's mean"], "in_general": "The cell is strained slightly along each independent direction, its atoms are relaxed, and the elastic constants are read from the stresses, in the ground state's own method and magnetic order. The moduli are Hill's means for a dense polycrystal at 0 K. They say how a perfect crystal gives at first, and nothing of when it yields or breaks. Our DFT code, VASP or ABINIT gives the forces and stresses, and our own scripts fit the constants to them. Outside our DFT code they also relax the atoms, and they correct VASP's stress for its cutoff."}, "notes": ["Our DFT code strained the relaxed crystal, in r²SCAN+D3."], "caution": "Some of these results are doubtful; see the notes after them.", "structure": {"cell": {"a": 7.187, "b": 4.865, "c": 6.498, "beta": 104.89}, "sites": [["Bi", "2a", 0, 0, 0], ["B", "2b", 0, 0.6892, 0.5], ["B", "4c", 0.2481, 0.5404, 0.3051], ["O", "4c", 0.0917, 0.8722, 0.6828], ["O", "4c", 0.144, 0.5159, 0.4484], ["O", "4c", 0.207, 0.6933, 0.1228]], "relaxed_in": "r²SCAN+D3", "starting_structure": "a measured one from the Crystallography Open Database"}, "values": {"bulk_modulus_in_GPa": 55, "shear_modulus_in_GPa": 36, "Young's_modulus_in_GPa": 88}, "notes_on_the_results": {"notes": ["Elastic constants in GPa (atoms relaxed under strains of about 1%, x along a and y in the plane of a and b): C₁₁ = 237, C₁₂ = 67.7, C₁₃ = 71.1, C₂₂ = 47.2, C₂₃ = 10.1, C₃₃ = 138, C₄₄ = 19.2, C₅₅ = 87.6, C₆₆ = 76.5, C₁₅ = −65.0, C₂₅ = 13.4, C₃₅ = −58.4, C₄₆ = −5.0.", "A polycrystal, by Hill's mean: bulk modulus 54.5 GPa, shear modulus 35.8 GPa, Young's modulus 88.2 GPa, Poisson's ratio 0.23. The crystal is so anisotropic that the mean is only a rough guide, since Reuss's and Voigt's bounds put the bulk modulus between 29.1 and 80.0 GPa and the shear modulus between 16.8 and 54.9 GPa."]}, "run_times": {"this_calculation": ["Our DFT code, r²SCAN+D3 relaxation in a fixed cell for the elastic constants, 9 runs (10 atoms, 180 k-points): from 7 s (3 steps) to 35 s (7 steps) on 16 vCPUs, summing to 4.1 min."]}}